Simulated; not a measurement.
{"formula": "Zr6IrPd5", "space_group": "Immm", "property": "relaxed structure and formation energy", "method": {"name": "r²SCAN", "program": "dft", "known_error": "On alloys and other crystals with few anions or none in our tests, it missed measured formation enthalpies by 0.05 eV per atom and volumes by 1.5% on average. Its competing phases and elements may have used any of our builds. Put on one zero, their energies agreed within 0.13 meV per atom in nine of ten, but about one magnetic run in fifty ended in another state."}, "notes": ["A learned potential took the relaxation's first steps, and DFT finished it. No distortion of lower symmetry was looked for, except any that an order of spins or orbitals brings, so the crystal may be unstable against one.", "The values with spin–orbit coupling rest on a further run, with no atom moved. All the others leave it out.", "The hull is built from a list of measured and predicted phases of these elements, in the same method. Most of those were relaxed by a learned potential and then loosely by DFT, which in a few left the potential's cell as it was.", "In our tests the cohesive energies of 22 transition metals missed by 0.4 eV per atom on average, and a compound carries its elements' errors in proportion.", "The states at the Fermi level are averaged over about 0.1 eV.", "A label such as Zr1 counts that element's sites, in the structure's order.", "The formation energy is relative to ω-Zr (lower in r²SCAN than its usual form), fcc Ir and fcc Pd (ferromagnetic in r²SCAN, unlike the real metal; the moments lower that metal by about 10 meV per Pd atom).", "Our list of phases has no other structure of this formula, so none was compared."], "structure": {"cell": {"a": 4.618, "b": 6.613, "c": 14.57}, "sites": [["Zr", "4g", 0, 0.2404, 0], ["Zr", "8l", 0, 0.2549, 0.3413], ["Ir", "2b", 0, 0.5, 0.5], ["Pd", "2c", 0.5, 0.5, 0], ["Pd", "4i", 0, 0, 0.1886], ["Pd", "4j", 0.5, 0, 0.3225]], "relaxed_in": "r²SCAN", "before_relaxation": {"source": "a calculated one from the Alexandria database", "space_group": "Immm", "cell": {"a": 4.61, "b": 6.945, "c": 14.08}, "sites": [["Zr", "4g", 0, 0.2392, 0], ["Zr", "8l", 0, 0.2555, 0.3395], ["Ir", "2b", 0, 0.5, 0.5], ["Pd", "2c", 0.5, 0.5, 0], ["Pd", "4i", 0, 0, 0.1832], ["Pd", "4j", 0.5, 0, 0.3293]]}}, "values": {"formation_energy_eV_per_atom": -0.659, "energy_above_hull_meV_per_atom": 85, "cohesive_energy_eV_per_atom": 5.81, "band_gap_eV": 0.0, "states_at_fermi_level_per_eV_per_atom": 0.93, "unenhanced_sommerfeld_coefficient_mJ_per_K2_per_mol_of_atoms": 2.18, "density_g_per_cm3": 9.49, "volume_Å3_per_atom": 18.54, "magnetic_order": "none", "formation_energy_with_spin_orbit_eV_per_atom": -0.658, "band_gap_with_spin_orbit_eV": 0.0, "states_at_fermi_level_with_spin_orbit_per_eV_per_atom": 0.92, "dimensions_of_bonding": 3, "is_polar": false, "nearest_neighbours_Å": {"Zr–Pd": 2.79, "Zr–Ir": 2.8}, "neighbours": {"Zr1": "2 Ir at 2.80 Å, 6 Pd (2 at 2.88, 2 at 3.10 and 2 at 3.17 Å) and 6 Zr (1 at 3.18, 4 at 3.27 and 1 at 3.43 Å)", "Zr2": "7 Pd at 2.79 to 2.88 Å, 1 Ir at 2.82 Å and 6 Zr at 3.24 to 3.52 Å", "Ir": "8 Zr (4 at 2.80 and 4 at 2.82 Å) and 2 Pd at 3.31 Å", "Pd1": "8 Zr (4 at 2.86 and 4 at 2.88 Å) and 2 Ir at 3.31 Å", "Pd2": "8 Zr (2 at 2.79, 4 at 2.85 and 2 at 3.17 Å) and 4 Pd (2 at 3.02 and 2 at 3.31 Å)", "Pd3": "8 Zr (4 at 2.87, 2 at 2.88 and 2 at 3.10 Å) and 4 Pd (2 at 3.02 and 2 at 3.31 Å)"}, "lowest_mixture_of_other_formulas": [{"formula": "Zr4IrPd3", "space_group": "Pm", "share_of_atoms": 0.667, "formation_energy_eV_per_atom": -0.776, "structure_is_by_analogy": true}, {"formula": "ZrPd", "space_group": "Cmcm", "share_of_atoms": 0.333, "formation_energy_eV_per_atom": -0.68, "structure_is_from": "the Materials Project"}], "energy_above_that_mixture_meV_per_atom": 85}, "notes_on_the_results": {"notes": ["No lower state came from starting with parallel or opposed spins."]}, "run_times": {"relaxation_and_ground_state": ["The learned potential PET-MAD, first guess at the structure, which DFT may not use (12 atoms): 19 s on 4 vCPUs (AMD EPYC).", "r²SCAN single point, 16 runs (12 atoms): from 17 s (144 k-points, light settings) to 41 s (144 k-points, spin-polarised, light settings) on 4 vCPUs (Intel Xeon), summing to 8.3 min.", "r²SCAN single point, 6 runs: from 17 s (12 atoms, 432 k-points) to 1.7 min (24 atoms, 120 k-points, spin-polarised, light settings) on 16 vCPUs (Intel Xeon), summing to 4.6 min.", "r²SCAN relaxation (12 atoms, 200 k-points, 7 steps): 23 s on 16 vCPUs (Intel Xeon).", "r²SCAN single point with band energies (12 atoms, 192 k-points, bands at 175 k-points): 48 s on 16 vCPUs (Intel Xeon).", "r²SCAN single point with density of states (12 atoms, 135 k-points, 1,080-point k-mesh for the density of states): 12 s on 16 vCPUs (AMD EPYC).", "r²SCAN+SOC single point with density of states (12 atoms, 135 k-points, 1,080-point k-mesh for the density of states): 1.7 min on 16 vCPUs (Intel Xeon).", "Together these used 2.6 vCPU-hours."]}}